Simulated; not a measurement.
{"property": "segregation of a dopant, solute or vacancy to a planar fault", "host": "Al", "host_structure": "fcc", "fault": "coherent twin boundary on (1 1 1)", "guest": "Mg on a site of Al", "series": ["Guests on sites of Al at the coherent twin boundary on (1 1 1) in fcc Al"], "definition": "A segregation energy is that of the cell with the guest at a site, less that with it at the reference, 9.2 Å from the fault's middle. A negative one means that the fault binds the guest.", "method": "r²SCAN in VASP 6.6.1, with plane waves and PAW, in a fixed periodic cell of 192 sites, in which the faults lie 18 Å apart and the guest 9.8 Å from its images. The learned potential PET-MAD, which knows no charge, relaxed 15 starts, with the guest or its neighbours pushed off each site. r²SCAN relaxed every atom, from each ideal site, with no shake to break a start's symmetry. It took the PAW files Al and Mg, and our own optimiser moved the atoms. Any Bader charges are critic2's, on VASP's grid, and any moments are within the PAW spheres. The plane waves had a cutoff of 350 eV, with Gaussian smearing of 0.2 eV, and energies are taken to zero width. It was relaxed on 4×4×1 k-points, and its energy is on 10×10×2. Each final structure was run with and without spin, on the coarser mesh, and the lower state kept. PBEsol and RPBE repeated the main sites as single points on r²SCAN's structures, at 350 and 350 eV. The structures were scaled by 1.007 for PBEsol and 1.018 for RPBE, which brings the pure host to that functional's own volume. There is no spin–orbit coupling, and no vibration or temperature. Neighbours are listed out to 3.44 Å, or to 1.22 times the nearest one's distance if that is more. The clean fault's and the perfect crystal's values are from smaller cells, with their own meshes and cutoffs.", "known_errors": "No segregation energy has been checked directly. The changes that they imply in an intrinsic fault's energy missed their check against four measured alloys of Cu and Ag, with 5 to 10% of solute: all fell, as measured, but the median error was 75% (8 mJ/m²), and the three of Cu fell too far. Wider or longer cells, or denser k-meshes, moved the energies of ten substitutional solutes in nonmagnetic elemental metals by 0.005 eV (5%) on average, and at most by 0.02. Larger cells weren't tried in compounds. A search with three times the starts and no symmetry changed one of 13 cases drawn at random, none of them an interstitial, by over 0.01 eV. That was Ni in TiN, by 0.06, which can leave its site in several directions. A metal's expansion is an estimate, corrected by the finer mesh's stress and a guessed stiffness, and can differ by 0.05 Å from its relaxed structure's. Any checks and tests that are quoted were made in another program, our DFT code, on like cells. On six nonmagnetic solutes in metals, the two programs' segregation energies differed on average by 0.005 eV (6%) in r²SCAN, and 0.006 (9%) in PBEsol and RPBE.", "segregation_energy_on_the_site_nearest_the_fault's_middle_eV": {"r2SCAN": 0.008, "PBEsol": 0.01, "RPBE": 0.009}, "agreement": "Every method is within 0.01 of zero.", "lowest_site_near_the_fault": {"height_ang": -2.32, "segregation_energy_eV": {"r2SCAN": -0.035, "PBEsol": -0.029, "RPBE": -0.028}}, "sites": [{"height_ang": 0.0, "segregation_energy_eV": {"r2SCAN": 0.008, "PBEsol": 0.01, "RPBE": 0.009}, "r2SCAN": {"without_the_guest": {"stacking": "hexagonal", "neighbours_ang": "6 Al at 2.821, 6 Al at 2.838"}, "neighbours_ang": "6 Al at 2.852, 6 Al at 2.870", "move_off_the_site_ang": 0.0, "bader_charge_e": 1.5, "segregation_on_the_coarser_mesh_eV": -0.019}}, {"height_ang": -2.32, "segregation_energy_eV": {"r2SCAN": -0.035, "PBEsol": -0.029, "RPBE": -0.028}, "r2SCAN": {"without_the_guest": {"stacking": "cubic", "neighbours_ang": "9 Al at 2.820, 3 Al at 2.838"}, "neighbours_ang": "6 Al at 2.849, 6 Al at 2.863", "move_off_the_site_ang": 0.02, "bader_charge_e": 1.5, "segregation_on_the_coarser_mesh_eV": -0.069}}, {"height_ang": -4.62, "segregation_energy_eV": {"r2SCAN": 0.015}, "r2SCAN": {"without_the_guest": {"stacking": "cubic", "neighbours_ang": "9 Al at 2.820, 3 Al at 2.824"}, "neighbours_ang": "6 Al at 2.848, 6 Al at 2.855", "move_off_the_site_ang": 0.0, "bader_charge_e": 1.5, "segregation_on_the_coarser_mesh_eV": -0.012}}, {"height_ang": -6.93, "segregation_energy_eV": {"r2SCAN": 0.006}, "r2SCAN": {"without_the_guest": {"stacking": "cubic", "neighbours_ang": "12 Al at 2.822"}, "neighbours_ang": "6 Al at 2.848, 6 Al at 2.855", "move_off_the_site_ang": 0.0, "bader_charge_e": 1.5, "segregation_on_the_coarser_mesh_eV": -0.018}}, {"height_ang": -9.24, "role": "the reference", "stands_at_eV": 0.0, "r2SCAN": {"without_the_guest": {"stacking": "cubic", "neighbours_ang": "12 Al at 2.821"}, "neighbours_ang": "6 Al at 2.848, 6 Al at 2.853", "move_off_the_site_ang": 0.0, "bader_charge_e": 1.5}}], "change_in_the_fault's_energy_for_each_percent_of_those_sites_mJ_per_m2": {"about": "It's an estimate for dilute guests spread at random, with no segregation. One part sums the energies on the 5 atomic planes of Al nearest the fault, and is uncertain by about 0.7, from the reference alone. The other is from the clean fault's energies in our DFT code under biaxial strains of ±2%, as each per cent changes the lattice by +0.11%, taken as alike along all axes.", "r2SCAN": -0.6, "its_parts": {"from_the_sites": -0.7, "from_the_lattice": 0.1}}, "relaxation_volume_at_the_reference_from_the_cell's_pressure_r2SCAN_ang3": 5.3, "clean_fault_r2SCAN": {"energy_mJ_per_m2": 64.7, "expansion_along_the_normal_ang": 0.02, "volume_for_each_site_ang3": 15.91}, "perfect_crystal_r2SCAN": {"space_group": "Fm-3m (225)", "unstrained_cell_to_which_the_indices_refer": {"a_ang": 3.989, "b_ang": 3.989, "c_ang": 3.989, "alpha": 90.0, "beta": 90.0, "gamma": 90.0}, "bulk_modulus_at_fixed_shape_and_sites_GPa": 93}, "structures_r2SCAN": {"about": "The atoms are those nearest the guest, in Å from it, with z along the fault's normal.", "cell_ang": [[8.462, -4.885, 0.0], [0.0, 9.771, 0.0], [0.0, 0.0, 36.941]], "at_a_height_of_0.0_ang": ["Mg 0.000 0.000 0.000", "Al 1.433 2.466 0.000", "Al 2.852 0.008 0.000", "Al -1.419 -2.474 0.000", "Al 1.419 -2.474 0.000", "Al -2.852 0.008 0.000", "Al -1.433 2.466 0.000", "Al -1.421 0.821 -2.355", "Al -1.421 0.821 2.355", "Al 0.000 -1.641 -2.355", "Al 0.000 -1.641 2.355", "Al 1.421 0.821 -2.355", "Al 1.421 0.821 2.355", "Al -2.815 -1.625 -2.325", "Al -2.815 -1.625 2.325", "Al 2.815 -1.625 -2.325", "Al 2.815 -1.625 2.325", "Al 0.000 3.250 -2.325", "Al 0.000 3.250 2.325", "Al -4.225 -2.439 0.000", "Al 0.000 4.878 0.000", "Al 4.225 -2.439 0.000", "Al -2.826 3.260 -2.333", "Al -2.826 3.260 2.333", "Al 1.410 -4.077 -2.333", "Al 1.410 -4.077 2.333", "Al -1.413 -0.816 -4.642", "Al -1.413 -0.816 4.642", "Al 0.000 1.631 -4.642", "Al 0.000 1.631 4.642"], "at_the_reference": ["Mg 0.000 0.000 0.000", "Al 1.424 2.466 0.000", "Al 2.848 0.000 0.000", "Al -1.424 -2.466 0.000", "Al 1.424 -2.466 0.000", "Al -2.848 0.000 0.000", "Al -1.424 2.466 0.000", "Al 1.424 0.822 -2.332", "Al -1.424 -0.822 2.332", "Al 1.424 -0.822 2.332", "Al 0.000 -1.644 -2.332", "Al 0.000 1.644 2.332", "Al -1.424 0.822 -2.332", "Al 2.820 1.628 2.311", "Al -2.820 -1.628 -2.311", "Al 0.000 -3.256 2.311", "Al 2.820 -1.628 -2.311", "Al -2.820 1.628 2.311", "Al 0.000 3.256 -2.311", "Al 0.000 -4.885 0.000", "Al -4.231 2.443 0.000", "Al 2.824 -3.260 2.315", "Al 1.411 -4.076 -2.315", "Al -1.411 4.076 2.315", "Al -2.824 3.260 -2.315", "Al 1.413 0.816 4.626", "Al -1.413 -0.816 -4.626", "Al 0.000 -1.631 4.626", "Al 1.413 -0.816 -4.626", "Al -1.413 0.816 4.626"]}, "run_times": ["r²SCAN relaxation of the perfect crystal, in VASP (1 atoms): 258 s on 16 vCPUs (AMD EPYC).", "r²SCAN relaxation of a fault, with single points of it and of the perfect crystal, in VASP (16 atoms): 1,008 s on 32 vCPUs (AMD EPYC).", "a search of a guest's sites and forms on the learned potential PET-MAD (192 atoms): 54 s on 16 vCPUs (AMD EPYC).", "r²SCAN runs of the wide cell without a guest, in VASP, 2 runs (192 atoms): 2,396 to 6,340 s each on 32 vCPUs (AMD EPYC).", "r²SCAN relaxation and single point of a guest at one site, in VASP, 5 runs (192 atoms): 6,786 to 8,679 s each on 32 vCPUs (AMD EPYC).", "PBEsol search for the perfect crystal's volume, in VASP (1 atoms): 50 s on 16 vCPUs (AMD EPYC).", "PBEsol single points on r²SCAN's structures, in VASP, 3 runs (192 atoms): 1,418 to 2,749 s each on 32 vCPUs (AMD EPYC, Intel Xeon).", "RPBE search for the perfect crystal's volume, in VASP (1 atoms): 55 s on 16 vCPUs (AMD EPYC).", "RPBE single points on r²SCAN's structures, in VASP, 3 runs (192 atoms): 1,927 to 4,404 s each on 32 vCPUs (AMD EPYC)."]}